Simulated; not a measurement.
{"formula": "BaGa2O4", "space_group": "P6_322", "property": "band gap under pressure", "method": {"name": "r²SCAN, from cells of slightly less and more volume with the shape and atoms relaxed, at 0 K", "program": "dft", "known_error": "In our tests of r²SCAN on nine mostly stiff crystals without moments, the gap's dE/d ln V was on average 1.0 eV from the measured one and its dE/dP 7 meV per GPa, though a soft crystal's error per GPa can be many times that."}, "notes": ["The remaining notes are on the crystal's structure and ground state.", "The gap in r²SCAN is typically 20 to 30% too narrow, by our tests."], "caution": "Some of these results are doubtful; see the notes after them.", "structure": {"cell": {"a": 5.311, "c": 9.127}, "sites": [["Ba", "2b", 0, 0, 0.25], ["Ga", "4f", "1/3", "2/3", 0.0502], ["O", "2c", "1/3", "2/3", 0.25], ["O", "6g", 0.3314, 0, 0]], "relaxed_in": "r²SCAN", "starting_structure": "a calculated one from the Open Quantum Materials Database"}, "values": {"gap_slope_with_pressure_meV_per_GPa": null, "gap_slope_with_log_volume_eV": null, "least_direct_gap_slope_with_log_volume_eV": -1.51, "hydrostatic_bulk_modulus_GPa": 86.7}, "ground_state": {"method": "r²SCAN", "program": "dft", "energy_above_hull_meV_per_atom": 29, "band_gap_eV": 3.72, "magnetic_order": "none"}, "notes_on_the_results": {"notes": ["With 2% less and more volume (steps of 0.02 in ln V), and the shape and atoms relaxed, the pressure changes by +1.81 and −1.65 GPa, which is a bulk modulus of 86.7 GPa. Each 1% of volume changes a by 0.37% and c by 0.26%.", "The r²SCAN gap changes by +28 meV when squeezed and by −58 meV when stretched. Those make no single slope, as the top of the valence bands moves to another k-point when stretched. The squeezed side alone gives a dE/d ln V of −1.42 eV and the stretched side −2.92, and neither counts as a result.", "The least direct gap changes by +28 meV when squeezed and by −32 meV when stretched, so its dE/d ln V is −1.51 eV and its dE/dP is 17.5 meV per GPa.", "A small strain leads to a lower energy, so the structure may be unstable, and these results are for it with its symmetry kept.", "The remaining notes are on the crystal's structure and ground state.", "The crystal lies 29 meV per atom above another structure of this formula, one built by analogy with a form of BaFe₂O₄, in space group Cmc2_1."]}, "run_times": {"this_property": ["r²SCAN relaxation in a fixed cell, 5 runs (14 atoms, 196 k-points): from 9 s (1 step) to 19 s (4 steps) on 16 vCPUs (AMD EPYC), summing to 65 s.", "r²SCAN single point with band energies, 3 runs (14 atoms, 75 k-points): from 13 s to 15 s (both of those: bands at 21 k-points) on 4 vCPUs (AMD EPYC), summing to 41 s.", "Together these used 20 vCPU-minutes."]}}